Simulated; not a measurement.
{"material": "amorphous SiO₂/largely crystalline HfO₂ with an oxide layer of 75% Sn and 25% Ca", "family": "dipole layers between amorphous silica and largely crystalline hafnia", "design": {"dopant": "Ca", "codopant": "Sn", "share": 75}, "added_cations_1e14_per_cm2": {"Ca": 1.81, "Sn": 5.44}, "method": "Learned potentials made this structure. NEP89 quenched the two films, and PET-MAD relaxed them, and then, with every mass set to 25 u, melted the middle of the stack at 5000 K, held it at 3200 K for 4.5 ps, cooled it to 1400 K in 9 ps and then to 100 K, and relaxed it. r²SCAN at 500 eV (PAW, Γ point, dipole correction) then relaxed it for up to 12 steps, towards 0.12 eV/Å. Atoms tagged 0 stayed where the potentials put them, and those tagged 2 moved as one body. The undoped stacks' and crystalline oxides' values were calculated beforehand in the DFT code, with the same PAW files. A threshold shift is the vacuum step of a blank, which is the same stack with a layer of HfO₂, less this stack's.", "check_against_measurements": "This method missed its check: for six elements, differences between mean shifts were 0.32 V off, where 0.25 was allowed and predicting no change gives 0.44. That supports a large change's direction, and not its size. The other quantities are unchecked. No measured shift was compared for Ca. No measured shift was compared for Sn.", "limits": "There is no silicon channel, gate metal or fixed charge, and the layer was put at the interface by hand. The potentials have no explicit long-range electrostatics. PET-MAD's energies favour large dipoles more than r²SCAN's do, so it probably exaggerates differences between layers. The slab's free faces can set its gap. The melt's height is fixed by an assumed volume for each oxide, which the added thickness mostly repeats.", "note": "This is one small glass. Its step scatters from glass to glass by 0.6 to 1.2 V, depending on the layer, so only the mean of many is a prediction. A state's shares are as the DFT code divides it among the atoms, and another division would give other shares.", "zero_of_the_shifts": "The blank only adds HfO₂ to HfO₂, which should shift nothing, yet its vacuum step lies 0.26 ± 0.05 V from that of the stack with no layer, for an unknown cause. So the zero of these shifts is unsure by about that much, and those from the blank were mostly more negative than the measured ones. This layer's mean shift is negative from the blank and positive from the stack with no layer, so the calculation doesn't show which way it moves a threshold.", "threshold_shift_of_all_cells_V": {"mean": -0.205, "standard_error": 0.081, "cells": 120, "mean_from_the_stack_with_no_layer": 0.043}, "r2SCAN": {"vacuum_step_hafnia_less_silica_eV": -1.444, "slab_gap_eV": 3.251, "highest_filled_state_shares": {"O": 0.96, "Si": 0.0, "Hf": 0.04, "Ca": 0.0, "Sn": 0.0}, "lowest_empty_state_shares": {"O": 0.61, "Si": 0.02, "Hf": 0.06, "Ca": 0.01, "Sn": 0.31}, "threshold_shift_V": 0.075, "largest_force_left_eV_per_angstrom": 0.047, "dopants": {"Ca": {"effective_coordination_number": 5.84, "oxygen_bond_angstrom": 2.406, "share_of_its_oxygens_on_Si": 0.29, "share_of_its_oxygens_on_Hf": 0.86}, "Sn": {"effective_coordination_number": 4.68, "oxygen_bond_angstrom": 2.002, "share_of_its_oxygens_on_Si": 0.41, "share_of_its_oxygens_on_Hf": 0.45}}, "Si_O_Si_bridges": 41, "oxygens_on_one_Si": 14, "O_O_bonds": 0}, "structure_from_the_learned_potentials": {"cell_angstrom": [10.5, 10.5, 29.0], "elements": "O O Si O O O O Si Si O O Si O O O Si O O Si Si Si O O Si O O O Si O O Si Si O O O O O Si Si O O O Si Si O O Si O O Si O O O O O O O O O Si O Si Si O O O O Si Si O O Si Hf O O O Hf Hf O O O Hf O Hf O Hf Hf O O Hf Hf O O O O Hf O O O O Hf Hf O Hf Hf O O O O O O O O O Hf Hf Hf Hf O O O O O Hf O O Hf O O O O Hf O O O Hf Hf O O O Hf O O O O Ca O O O Sn O O O Ca Sn O O Sn O O O Sn O Sn Sn O", "tags": "1000101110101100011011011111001100111011010100010001010111100101000010001122121211112122222221222112121221121122111212221221111111121222112212211111111111111111111111", "positions_angstrom": [[8.412, 2.276, 16.22], [0.514, 7.755, 7.974], [7.578, 5.099, 6.013], [5.448, 2.96, 7.367], [10.06, 10.191, 10.961], [6.96, 9.418, 5.795], [6.933, 7.43, 14.974], [7.166, 0.936, 12.304], [2.775, 0.442, 9.5], [1.35, 4.02, 5.428], [5.447, 4.03, 12.457], [0.034, 3.964, 6.413], [1.377, 1.201, 9.784], [4.698, 8.767, 15.359], [3.249, 5.728, 5.658], [6.077, 6.374, 8.266], [7.47, 6.648, 5.439], [9.111, 7.645, 11.731], [10.3, 1.018, 10.004], [3.808, 7.034, 6.423], [8.732, 3.328, 11.342], [9.908, 2.433, 10.692], [5.039, 7.69, 5.594], [8.801, 9.174, 11.26], [9.831, 6.184, 9.686], [7.878, 9.22, 9.938], [7.624, 3.633, 10.213], [4.283, 8.978, 11.148], [6.71, 7.757, 7.699], [0.316, 5.029, 7.604], [6.571, 10.149, 9.608], [3.105, 2.147, 14.915], [4.504, 6.445, 7.796], [2.979, 3.756, 7.499], [8.005, 9.943, 12.503], [3.322, 10.311, 10.908], [9.251, 4.816, 11.882], [4.164, 3.02, 8.324], [9.88, 6.241, 11.304], [7.9, 3.873, 18.209], [4.05, 3.232, 5.176], [1.939, 6.026, 9.497], [5.555, 2.891, 5.76], [8.832, 3.715, 16.802], [9.461, 0.794, 8.606], [3.743, 1.508, 8.732], [9.966, 0.881, 7.077], [5.282, 9.187, 9.845], [0.534, 10.145, 6.764], [2.902, 4.169, 5.908], [2.411, 9.718, 8.504], [6.156, 6.225, 9.868], [6.595, 4.036, 5.248], [2.828, 6.597, 16.082], [0.008, 2.388, 6.8], [9.773, 8.76, 15.764], [5.15, 8.835, 12.5], [3.158, 5.182, 11.918], [10.066, 0.76, 14.556], [0.559, 6.25, 8.615], [9.084, 4.483, 5.847], [4.117, 4.664, 13.156], [1.488, 8.949, 7.418], [4.405, 3.823, 9.671], [8.576, 0.774, 6.267], [6.12, 1.372, 5.585], [6.996, 5.216, 7.548], [7.029, 0.372, 6.521], [2.368, 6.34, 11.062], [2.605, 8.134, 6.532], [6.599, 0.377, 8.146], [6.583, 7.89, 6.075], [9.06, 0.221, 16.189], [0.039, 9.263, 19.96], [6.414, 5.651, 23.816], [1.495, 0.403, 22.01], [1.448, 2.212, 17.945], [2.606, 9.15, 22.292], [5.19, 2.348, 19.227], [9.272, 3.902, 21.812], [5.662, 7.475, 18.012], [4.834, 6.642, 15.801], [6.606, 0.837, 10.763], [9.362, 3.85, 19.735], [3.971, 2.153, 23.78], [1.468, 9.329, 18.544], [0.019, 0.4, 23.397], [4.025, 0.404, 21.816], [9.22, 2.153, 23.772], [2.609, 2.153, 22.301], [7.856, 5.65, 22.288], [9.218, 5.656, 23.768], [6.415, 9.146, 23.817], [2.859, 2.121, 20.236], [1.162, 2.151, 23.824], [5.27, 0.398, 23.401], [4.022, 3.9, 21.817], [8.302, 5.036, 16.044], [2.761, 9.165, 20.198], [6.741, 3.899, 22.009], [4.135, 7.505, 19.635], [5.269, 7.398, 23.395], [3.501, 3.547, 14.189], [5.27, 3.899, 23.402], [7.857, 2.15, 22.294], [8.045, 5.709, 20.118], [3.293, 8.426, 17.956], [1.492, 3.901, 22.011], [4.304, 1.399, 15.79], [2.878, 5.822, 20.062], [9.269, 7.4, 21.805], [6.742, 0.4, 22.007], [8.221, 7.315, 17.936], [8.069, 0.214, 18.132], [3.934, 3.923, 19.712], [0.017, 3.901, 23.4], [6.786, 9.131, 18.554], [2.606, 5.653, 22.294], [1.161, 5.654, 23.818], [9.273, 0.405, 21.81], [0.554, 7.637, 18.082], [4.02, 7.398, 21.811], [6.414, 2.147, 23.821], [4.251, 0.603, 19.717], [5.312, 5.502, 19.664], [8.175, 2.116, 20.239], [9.379, 0.52, 19.676], [5.364, 9.201, 19.998], [0.139, 2.223, 19.6], [0.13, 0.379, 17.809], [1.85, 2.223, 15.956], [0.017, 7.4, 23.392], [8.058, 9.032, 20.115], [1.488, 7.401, 22.0], [3.972, 9.149, 23.767], [7.856, 9.15, 22.286], [6.765, 5.687, 18.368], [2.682, 3.755, 18.16], [6.74, 7.4, 21.999], [1.163, 9.148, 23.817], [9.604, 7.342, 19.64], [9.221, 9.152, 23.762], [3.97, 5.654, 23.772], [5.572, 5.11, 16.846], [2.686, 1.11, 13.712], [1.394, 5.561, 17.742], [2.797, 0.574, 18.181], [10.334, 3.688, 17.471], [0.911, 6.428, 11.809], [3.86, 10.039, 16.636], [1.912, 9.619, 16.048], [8.046, 2.309, 12.442], [3.298, 7.67, 11.016], [6.237, 2.011, 17.153], [8.717, 7.023, 15.857], [5.363, 0.021, 17.9], [1.371, 8.566, 13.61], [6.249, 9.319, 14.136], [0.058, 6.214, 15.625], [7.262, 10.054, 15.74], [4.576, 5.926, 14.03], [1.295, 7.709, 15.409], [6.127, 0.754, 13.502], [5.93, 4.448, 10.636], [1.236, 10.429, 14.171], [10.5, 5.526, 19.599]]}, "structure_after_r2SCAN": {"cell_angstrom": [10.5, 10.5, 29.0], "elements": "O O Si O O O O Si Si O O Si O O O Si O O Si Si Si O O Si O O O Si O O Si Si O O O O O Si Si O O O Si Si O O Si O O Si O O O O O O O O O Si O Si Si O O O O Si Si O O Si Hf O O O Hf Hf O O O Hf O Hf O Hf Hf O O Hf Hf O O O O Hf O O O O Hf Hf O Hf Hf O O O O O O O O O Hf Hf Hf Hf O O O O O Hf O O Hf O O O O Hf O O O Hf Hf O O O Hf O O O O Ca O O O Sn O O O Ca Sn O O Sn O O O Sn O Sn Sn O", "tags": "1000101110101100011011011111001100111011010100010001010111100101000010001122121211112122222221222112121221121122111212221221111111121222112212211111111111111111111111", "positions_angstrom": [[7.868, 2.901, 15.908], [0.514, 7.755, 7.974], [7.578, 5.099, 6.013], [5.448, 2.96, 7.367], [10.0, 10.393, 11.025], [6.96, 9.418, 5.795], [6.488, 7.882, 14.759], [7.16, 1.1, 12.233], [2.718, 0.497, 9.454], [1.35, 4.02, 5.428], [5.415, 4.376, 12.561], [0.034, 3.964, 6.413], [1.334, 1.286, 9.701], [4.208, 9.319, 15.125], [3.249, 5.728, 5.658], [6.077, 6.374, 8.266], [7.47, 6.648, 5.439], [9.109, 7.775, 11.734], [10.268, 1.143, 9.979], [3.808, 7.034, 6.423], [8.726, 3.498, 11.278], [9.882, 2.589, 10.598], [5.039, 7.69, 5.594], [8.771, 9.31, 11.3], [9.837, 6.235, 9.691], [7.853, 9.292, 9.976], [7.594, 3.825, 10.185], [4.201, 9.136, 11.073], [6.71, 7.757, 7.699], [0.316, 5.029, 7.604], [6.549, 10.206, 9.61], [2.566, 2.714, 14.63], [4.504, 6.445, 7.796], [2.979, 3.756, 7.499], [7.947, 10.11, 12.499], [3.242, 10.452, 10.887], [9.272, 4.945, 11.879], [4.164, 3.02, 8.324], [9.878, 6.373, 11.301], [7.375, 4.609, 17.826], [4.05, 3.232, 5.176], [1.951, 6.082, 9.434], [5.555, 2.891, 5.76], [8.32, 4.359, 16.437], [9.461, 0.794, 8.606], [3.743, 1.508, 8.732], [9.966, 0.881, 7.077], [5.231, 9.287, 9.801], [0.534, 10.145, 6.764], [2.902, 4.169, 5.908], [2.411, 9.718, 8.504], [6.115, 6.288, 9.871], [6.595, 4.036, 5.248], [2.317, 7.235, 15.736], [0.008, 2.388, 6.8], [9.294, 9.382, 15.434], [5.043, 9.088, 12.422], [3.188, 5.327, 11.678], [9.539, 1.394, 14.321], [0.559, 6.25, 8.615], [9.084, 4.483, 5.847], [4.008, 5.047, 13.053], [1.488, 8.949, 7.418], [4.44, 3.784, 9.69], [8.576, 0.774, 6.267], [6.12, 1.372, 5.585], [6.996, 5.216, 7.548], [7.029, 0.372, 6.521], [2.344, 6.499, 10.958], [2.605, 8.134, 6.532], [6.599, 0.377, 8.146], [6.583, 7.89, 6.075], [8.561, 0.871, 15.969], [-0.516, 9.999, 19.632], [5.798, 6.413, 23.443], [0.879, 1.165, 21.637], [0.965, 2.926, 17.686], [1.99, 9.912, 21.919], [4.621, 3.098, 18.896], [8.656, 4.664, 21.438], [5.14, 8.144, 17.627], [4.306, 7.198, 15.579], [6.581, 0.939, 10.713], [8.81, 4.564, 19.373], [3.356, 2.915, 23.407], [0.904, 10.036, 18.216], [-0.596, 1.162, 23.024], [3.409, 1.166, 21.443], [8.604, 2.915, 23.398], [1.993, 2.915, 21.928], [7.24, 6.412, 21.915], [8.603, 6.418, 23.394], [5.8, 9.908, 23.444], [2.252, 2.876, 19.818], [0.547, 2.913, 23.451], [4.655, 1.159, 23.028], [3.406, 4.662, 21.444], [7.847, 5.635, 15.594], [2.202, 9.919, 19.839], [6.125, 4.66, 21.636], [3.605, 8.24, 19.295], [4.653, 8.16, 23.021], [3.202, 4.078, 14.062], [4.654, 4.661, 23.029], [7.242, 2.912, 21.921], [7.465, 6.428, 19.777], [2.731, 9.094, 17.613], [0.876, 4.663, 21.638], [3.772, 1.887, 15.385], [2.292, 6.566, 19.675], [8.654, 8.162, 21.432], [6.126, 1.161, 21.634], [7.72, 7.953, 17.6], [7.509, 1.04, 17.855], [3.374, 4.691, 19.349], [-0.599, 4.663, 23.027], [6.264, 9.885, 18.075], [1.99, 6.415, 21.921], [0.546, 6.415, 23.445], [8.658, 1.167, 21.436], [-0.001, 8.351, 17.755], [3.404, 8.16, 21.437], [5.799, 2.909, 23.447], [3.702, 1.327, 19.357], [4.75, 6.279, 19.388], [7.602, 2.884, 19.877], [8.819, 1.267, 19.356], [4.804, 9.931, 19.572], [-0.417, 2.929, 19.283], [-0.428, 1.071, 17.46], [1.358, 2.865, 15.693], [-0.599, 8.162, 23.019], [7.479, 9.742, 19.702], [0.873, 8.163, 21.627], [3.356, 9.911, 23.394], [7.24, 9.912, 21.913], [6.218, 6.396, 18.098], [2.149, 4.506, 17.784], [6.124, 8.162, 21.626], [0.548, 9.91, 23.444], [9.04, 8.081, 19.306], [8.605, 9.913, 23.389], [3.354, 6.415, 23.399], [4.999, 5.647, 16.65], [2.032, 1.832, 13.351], [0.835, 6.272, 17.437], [2.249, 1.251, 17.835], [9.801, 4.345, 17.154], [0.921, 6.598, 11.768], [3.329, 10.643, 16.319], [1.402, 10.281, 15.676], [8.013, 2.478, 12.342], [3.227, 7.84, 10.94], [5.64, 2.847, 16.835], [8.283, 7.615, 15.607], [4.81, 0.784, 17.543], [0.858, 9.18, 13.275], [5.904, 9.704, 14.093], [-0.388, 6.833, 15.332], [6.793, 10.354, 15.836], [4.272, 6.424, 13.812], [0.79, 8.369, 15.09], [6.096, 1.071, 13.43], [5.874, 4.543, 10.691], [0.662, 11.047, 13.803], [9.919, 6.255, 19.264]]}, "run_times": ["melt and quench of 2 cells with the learned potential PET-MAD, 64 runs (166 atoms): 2,030 to 5,473 s each on 4 vCPUs (AMD EPYC, Intel Xeon).", "r²SCAN relaxation, 126 runs (166 atoms): 122 to 878 s each on 16 vCPUs (AMD EPYC, Intel Xeon).", "HSE06 single point, 4 runs (166 atoms): 543 to 712 s each on 16 vCPUs (AMD EPYC, Intel Xeon)."]}